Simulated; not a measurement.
{"formula": "InAlN2", "space_group": "Pna2_1", "property": "dielectric response", "method": {"name": "r²SCAN perturbation theory, at 0 K", "program": "dft", "known_error": "In our tests against measurements, in r²SCAN, electronic permittivities of main-group and closed-shell compounds were typically 4% too high (65 crystals), and static ones under 20 were 4% off (85, mostly measured at room temperature)."}, "notes": ["The indices and the reflectance, at normal incidence, hold well below the gap and above the vibrations, and the polarisability is by Clausius and Mossotti's relation. A single permittivity is a mean over directions, and the single index and the reflectance follow from the mean electronic permittivity. The principal indices are listed lowest first, and the birefringence is their spread.", "Tensors have x along a and y in the plane of a and b, and a Born tensor is that of the atom at its site's listed position, with a row for each direction of the field. An element's sites are numbered in the structure's order.", "The listed frequencies are harmonic, at Γ and transverse, with each degenerate set given once. Stability away from Γ wasn't calculated.", "The static permittivity is for a cell that keeps its shape, so it leaves out any part from a piezoelectric strain.", "The remaining notes are on the crystal's structure and ground state.", "The gap in r²SCAN is typically 20 to 30% too narrow, by our tests."], "caution": "Some of these results are doubtful; see the notes after them.", "values": {"static_permittivity": 10.2, "electronic_permittivity": 5.49, "ionic_permittivity": 4.71, "refractive_index": 2.34, "principal_refractive_indices": [2.307, 2.347, 2.374], "birefringence": 0.067, "reflectance_below_the_gap": 0.161, "electronic_polarisability_Å3_per_formula_unit": 7.28, "static_permittivity_tensor": [[9.67, 0, 0], [0, 9.76, 0], [0, 0, 11.2]], "electronic_permittivity_tensor": [[5.32, 0, 0], [0, 5.51, 0], [0, 0, 5.64]], "born_charges_e": [{"site": "In", "mean": 2.88, "tensor": [[2.83, -0.24, -0.07], [0.1, 2.78, -0.17], [0.1, 0.2, 3.04]]}, {"site": "Al", "mean": 2.54, "tensor": [[2.5, 0.29, 0.12], [-0.19, 2.55, 0.31], [-0.13, -0.29, 2.57]]}, {"site": "N1", "mean": -2.71, "tensor": [[-2.57, -0.12, 0.04], [-0.01, -2.67, 0.08], [0.06, 0.1, -2.9]]}, {"site": "N2", "mean": -2.71, "tensor": [[-2.76, 0.15, -0.01], [0.03, -2.66, -0.09], [-0.04, -0.06, -2.71]]}], "infrared_active_frequencies_cm-1": [110, 117, 151, 155, 161, 168, 256, 260, 276, 293, 346, 401, 415, 421, 430, 510, 510, 518, 524, 547, 575, 579, 582, 592, 610, 624, 656, 678, 687, 695, 710, 713, 736], "permittivity_that_each_adds": [0.0, 0.0, 0.02, 0.0, 0.01, 0.0, 0.27, 0.45, 0.06, 0.26, 0.0, 0.06, 0.01, 0.0, 0.01, 0.42, 0.01, 0.15, 0.14, 0.65, 0.32, 0.47, 0.25, 0.08, 0.33, 0.16, 0.0, 0.0, 0.18, 0.09, 0.05, 0.2, 0.07], "other_optical_frequencies_cm-1": [117, 127, 181, 289, 343, 436, 487, 555, 583, 642, 695, 722], "highest_polar_longitudinal_frequency_cm-1": 801}, "structure": {"cell": {"a": 5.714, "b": 6.646, "c": 5.359}, "sites": [["In", "4a", 0.0908, 0.1235, 0], ["Al", "4a", 0.0761, 0.6256, 0.0028], ["N", "4a", 0.0596, 0.6032, 0.3545], ["N", "4a", 0.1042, 0.147, 0.4061]], "relaxed_in": "r²SCAN", "starting_structure": "a calculated one from the Materials Project"}, "ground_state": {"method": "r²SCAN", "program": "dft", "energy_above_hull_meV_per_atom": 14, "magnetic_order": "none"}, "notes_on_the_results": {"notes": ["The k-mesh may be coarse for the vibrations. It wasn't refined further, since a small error in their forces would change the static permittivity by under 4%.", "Of the 4.71 that the ions add to the mean permittivity, 0.65 comes from the vibration at 547 cm⁻¹ (kinetic energy 79% N and 18% Al), 0.47 from that at 579 cm⁻¹ (69% N and 30% Al) and 0.45 from that at 260 cm⁻¹ (49% Al, 26% In and 25% N). The lowest vibration that adds 0.1 or more is at 256 cm⁻¹ (49% Al, 29% In and 22% N), and adds 0.27. The polar vibrations' mean frequency, weighted by what each adds and taken over inverse squares, is 426 cm⁻¹. That leaves out those under 256 cm⁻¹, which together add only 0.03.", "The lowest optical vibration's kinetic energy is 92% In, and the highest one's 85% N and 15% Al."]}, "run_times": {"this_property": ["r²SCAN DFPT Γ-point phonons, permittivity and Born charges with their ground state (16 atoms, 72 k-points, further k-points of its own for the field's response): 5 s on one H100 GPU."]}}